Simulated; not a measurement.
{"series": "Hf(MeCp)2* → Hf(MeCp)* + (MeCp)* (MeCp is methylcyclopentadienyl, C6H7), on the clean faces of conductors", "what_changes": "the face", "about": "These values are gathered from the members' own records, and the series may have further members that aren't given here. A pair of members is compared in the methods that have both. The methods disagree on it if two put it in opposite orders, each by more than any stated margin, and it's otherwise too close to tell if one is within that margin. Signs are counted likewise. A percentage is null where the mean size is within the margin. Agreement between methods doesn't show that they're right.", "quantities": [{"quantity": "the reaction's energy, in eV", "methods_and_checks": ["Plane-wave PAW DFT. rev-vdW-DF2 made the structures and vibrations, from starts that learned potentials proposed, and r²SCAN+rVV10, optB88-vdW and RPBE are single points on those structures. optB88-vdW is close kin to rev-vdW-DF2, so their agreement shows little, and RPBE has no dispersion, so it binds large fragments too weakly. A star marks what is adsorbed. Each fragment is alone in its cell on a clean face, where a film that grows is crowded and rough. Energies are electronic, with no zero-point energy unless they say so. Against 9 binding energies of H, O and small molecules on Ru, Rh and Ir, derived from measurements, the mean absolute error was 0.33 eV (29% of the mean size) in rev-vdW-DF2, 0.49 (43%) in r²SCAN+rVV10, 0.33 (29%) in optB88-vdW and 0.29 (25%) in RPBE. In rev-vdW-DF2, all of them were too strong. RPBE's error is mostly that of NH₃ and two alkanes, which it binds too weakly or not at all. In rev-vdW-DF2, 7 differences between them of over 0.2 eV (0.61 on average) were 25% off, and 100% had the right sign. So rev-vdW-DF2 missed our pass mark (0.2 eV and 25%, with differences under 50% off and 85% right in sign). Trends between faces are barely tested. No measured case had a halogen, a precursor or a large ligand, or was on Mo or a compound. In all 26 whole reactions that were checked against tabulated enthalpies (of metal halides, carbonyls and RuO₄), all four methods put the way from the gaseous precursor to the film too far uphill, by a mean 1.6 to 1.9 eV a molecule (47% to 57% of the mean size). Their spread doesn't show this error, and how it's shared among the steps is unknown."], "members": [{"member": "HfN(100)", "rev-vdW-DF2": 0.27, "r²SCAN+rVV10": 0.11, "optB88-vdW": 0.13, "RPBE": -0.1}, {"member": "HfSi(210)", "rev-vdW-DF2": -0.14, "r²SCAN+rVV10": -0.01, "optB88-vdW": -0.18, "RPBE": -0.5}], "agreement": {"margin": 0.05, "all methods but RPBE": {"on_each_member's_sign": {"agree": 1, "disagree": 0, "too_close_to_tell": 1}, "on_each_pair's_order": {"agree": 1, "disagree": 0}}, "all methods": {"on_each_member's_sign": {"agree": 0, "disagree": 1, "too_close_to_tell": 1}, "on_each_pair's_order": {"agree": 1, "disagree": 0}}, "r²SCAN+rVV10 against rev-vdW-DF2": {"on_each_member's_sign": {"agree": 1, "disagree": 0, "too_close_to_tell": 1}, "on_each_pair's_order": {"agree": 1, "disagree": 0}, "mean_difference": -0.015, "mean_absolute_difference_as_percent_of_the_mean_size": 70.7, "mean_absolute_difference_in_changes_between_members_as_percent_of_their_mean_size": 70.7}, "optB88-vdW against rev-vdW-DF2": {"on_each_member's_sign": {"agree": 2, "disagree": 0}, "on_each_pair's_order": {"agree": 1, "disagree": 0}, "mean_difference": -0.09, "mean_absolute_difference_as_percent_of_the_mean_size": 43.9, "mean_absolute_difference_in_changes_between_members_as_percent_of_their_mean_size": 24.4}, "RPBE against rev-vdW-DF2": {"on_each_member's_sign": {"agree": 1, "disagree": 1}, "on_each_pair's_order": {"agree": 1, "disagree": 0}, "mean_difference": -0.365, "mean_absolute_difference_as_percent_of_the_mean_size": 178.0, "mean_absolute_difference_in_changes_between_members_as_percent_of_their_mean_size": 2.4}}}, {"quantity": "the barrier, as the rise from the reactants to the highest of them, the top and the products, in eV", "methods_and_checks": ["Plane-wave PAW DFT. rev-vdW-DF2 made the structures and vibrations, from starts that learned potentials proposed, and r²SCAN+rVV10, optB88-vdW and RPBE are single points on those structures. optB88-vdW is close kin to rev-vdW-DF2, so their agreement shows little, and RPBE has no dispersion, so it binds large fragments too weakly. A star marks what is adsorbed. Each fragment is alone in its cell on a clean face, where a film that grows is crowded and rough. Energies are electronic, with no zero-point energy unless they say so. Against 15 barriers of small molecules on Ru, Rh, Ir and NiAl, derived from measurements (three are those of functionals that match molecular beams, one of them RPBE), the mean absolute error was 0.41 eV (46% of the mean size) in rev-vdW-DF2, 0.50 (55%) in r²SCAN+rVV10, 0.35 (39%) in optB88-vdW and 0.16 (18%) in RPBE. On average rev-vdW-DF2 put the 7 from the gas 0.56 eV (77%) too low, the 5 splittings on the surface 0.29 eV (31%) too low and the 3 recombinations 0.28 eV (22%) too high. In rev-vdW-DF2, 29 differences between them of over 0.2 eV (0.87 on average) were 58% off, and 86% had the right sign. So rev-vdW-DF2 missed our pass mark (0.2 eV and 25%, with differences under 50% off and 85% right in sign). RPBE met it. Trends between faces are barely tested. No measured case had a halogen, a precursor or a large ligand, or was on Mo or a silicide. In all 26 whole reactions that were checked against tabulated enthalpies (of metal halides, carbonyls and RuO₄), all four methods put the way from the gaseous precursor to the film too far uphill, by a mean 1.6 to 1.9 eV a molecule (47% to 57% of the mean size). Their spread doesn't show this error, and how it's shared among the steps is unknown."], "members": [{"member": "HfN(100)", "note": "On the lowest proposed path DFT couldn't converge this step's saddle, so the barrier is only an estimate, which may be too high or too low.", "rev-vdW-DF2": 0.75, "r²SCAN+rVV10": 0.57, "optB88-vdW": 0.63, "RPBE": 0.71}, {"member": "HfSi(210)", "rev-vdW-DF2": 0.79, "r²SCAN+rVV10": 0.83, "optB88-vdW": 0.7, "RPBE": 0.5}], "agreement": {"margin": 0.05, "all methods but RPBE": {"on_each_member's_sign": {"agree": 2, "disagree": 0}, "on_each_pair's_order": {"agree": 0, "disagree": 0, "too_close_to_tell": 1}}, "all methods": {"on_each_member's_sign": {"agree": 2, "disagree": 0}, "on_each_pair's_order": {"agree": 0, "disagree": 1}}, "r²SCAN+rVV10 against rev-vdW-DF2": {"on_each_member's_sign": {"agree": 2, "disagree": 0}, "on_each_pair's_order": {"agree": 0, "disagree": 0, "too_close_to_tell": 1}, "mean_difference": -0.07, "mean_absolute_difference_as_percent_of_the_mean_size": 14.3, "mean_absolute_difference_in_changes_between_members_as_percent_of_their_mean_size": null}, "optB88-vdW against rev-vdW-DF2": {"on_each_member's_sign": {"agree": 2, "disagree": 0}, "on_each_pair's_order": {"agree": 0, "disagree": 0, "too_close_to_tell": 1}, "mean_difference": -0.105, "mean_absolute_difference_as_percent_of_the_mean_size": 13.6, "mean_absolute_difference_in_changes_between_members_as_percent_of_their_mean_size": null}, "RPBE against rev-vdW-DF2": {"on_each_member's_sign": {"agree": 2, "disagree": 0}, "on_each_pair's_order": {"agree": 0, "disagree": 0, "too_close_to_tell": 1}, "mean_difference": -0.165, "mean_absolute_difference_as_percent_of_the_mean_size": 21.4, "mean_absolute_difference_in_changes_between_members_as_percent_of_their_mean_size": null}}}]}